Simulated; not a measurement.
{"formula": "Ca2PdAuP2", "space_group": "P-6m2", "property": "Mössbauer parameters", "of": {"nucleus": "197Au"}, "method": {"name": "r²SCAN", "program": "dft", "known_error": "Those of linear gold(I) were 11 to 38% too small, and those of square-planar gold(III) up to 1.9 mm/s off, most of all where the measured one is near zero."}, "notes": ["Spin–orbit coupling is left out, which can move the gradients at and beside Au. In our tests it moved some heavy elements' by next to nothing, and Bi's in Bi₂Se₃ by over half.", "The line was fitted to shifts from −1.47 to +2.45 mm/s, so one outside that range may be further off."], "structure": {"cell": {"a": 4.15, "c": 8.194}, "sites": [["Ca", "2g", 0, 0, 0.2407], ["Pd", "1c", "1/3", "2/3", 0], ["Au", "1f", "2/3", "1/3", 0.5], ["P", "1d", "1/3", "2/3", 0.5], ["P", "1e", "2/3", "1/3", 0]], "relaxed_in": "r²SCAN", "starting_structure": "a calculated one from the Open Quantum Materials Database"}, "values": {"sites": {"Au": {"isomer_shift_mm_per_s": null, "quadrupole_splitting_mm_per_s": 4.92, "Vzz_1e21_V_per_m2": 46.4, "asymmetry": 0, "Vzz_axis": "along c"}}}, "ground_state": {"method": "r²SCAN", "program": "dft", "energy_above_hull_meV_per_atom": 0, "magnetic_order": "none"}, "notes_on_the_results": {"notes": ["The parameters are for atoms at rest. Velocities are for the γ ray of 77.3 keV. The splitting has the sign of eQVzz, for the ground level's tabulated quadrupole moment Q of +547 mb (Stone, IAEA, INDC(NDS)-0833, 2021).", "At Au the isomer shift comes out as +3.86 mm/s.", "By Löwdin's projections in the DFT code, Au's d orbitals hold 9.58 electrons, and dxy + dx²−y² − (dxz + dyz)/2 − dz² is −0.09, with z along the axis of Vzz. These counts move charge from anions to cations, so they compare only between sites with like neighbours, and to about 0.03 electron. A positive imbalance makes Vzz more positive, but uneven p orbitals, which aren't counted, often outweigh it.", "The isomer shift is against a source in Pt, from the density at the nucleus by a straight line that is fitted to the measured shifts of 12 sites. It misses those by nearly a fifth of their range, so the shift isn't given as a value."]}, "run_times": {"this_property": ["r²SCAN single point with electric field gradients (6 atoms, 4,000 k-points): 77 s on 4 vCPUs (Intel Xeon).", "r²SCAN single point with electric field gradients on a coarser k-mesh as a check (6 atoms, 1,800 k-points): 20 s on 4 vCPUs (Intel Xeon).", "r²SCAN single point (6 atoms, 864 k-points): 19 s on 4 vCPUs (AMD EPYC).", "Together these used 7.7 vCPU-minutes."]}}